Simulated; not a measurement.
{"formula": "Sc8As4PS3", "space_group": "R-3m", "property": "Bader charges", "method": {"name": "r²SCAN, with Bader's analysis of the density", "program": "our DFT code", "known_error": "In our tests on over 100 crystals, our DFT code's and VASP's mean charges of an element differed by 0.01 e in the median, and by about 0.3 e at most, in perchlorates, where our DFT code's match a calculation with all the electrons."}, "notes": ["A Bader charge is not an oxidation state: in a salt it's usually smaller, and in an alloy it also counts how the atoms share the space.", "Our own script averages the atoms' charges, and gives any maximum of the density on a bond between two like atoms of a non-metal or metalloid to those atoms.", "Electrons between the atoms, as in an electride, count as an atom's unless the density has a maximum there."], "structure": {"cell": {"a": 7.581, "c": 18.561}, "sites": [["Sc", "6c", 0, 0, 0.25], ["Sc", "18h", 0.1648, 0.8352, 0.5821], ["As", "3a", 0, 0, 0], ["As", "9e", 0.5, 0, 0], ["P", "3b", 0, 0, 0.5], ["S", "9d", 0.5, 0, 0.5]], "relaxed_in": "r²SCAN", "starting_structure": "a calculated one from the Alexandria database"}, "values": {"mean_charges_e": {"Sc": 1.67, "As": -1.74, "P": -1.86, "S": -1.52}, "mean_basin_volumes_Å3": {"Sc": 10.9, "As": 28.9, "P": 27.8, "S": 25.9}}, "ground_state": {"method": "r²SCAN", "program": "our DFT code", "energy_above_hull_meV_per_atom": 7, "magnetic_order": "none"}, "run_times": {"this_property": ["Our DFT code, r²SCAN single point with Bader charges (16 atoms, 9×9×9 k-mesh): 24 s on 16 vCPUs (AMD EPYC)."]}}